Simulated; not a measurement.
{"formula": "Pb2Mg(BO3)2", "space_group": "C2/m", "property": "orbital make-up of the electronic states", "method": {"name": "r²SCAN, with Löwdin's projections of the states", "program": "our DFT code", "known_error": "In our tests on 61 crystals, our DFT code and VASP agreed within 0.05 eV on a centre and 1 point on a share nine times in ten, but another choice of orbitals often changes a share by 10 to 60% of itself, and typically moves a centre by 0.1 eV, or by 0.3 for an early metal's d and 0.7 for a metal's p."}, "notes": ["Our DFT code projects the states on free atoms' orbitals, made orthogonal by Löwdin's method, and our own script averages over energy, so counts and shares are approximate.", "A shell's centre is the mean energy of the middle 80% of its filled states, over all its element's atoms, and its marks are the means around their 10% and 90% points. Its count includes its share of the bonds, so a formally empty shell has one too.", "What a shell has below the lowest energy that is counted, as in the 2s bands of N, O and F, is left out, so its count can be short.", "Energies are from the valence-band top, and states are counted down to −12 eV, or −17 for Pb 6s. A shell may have gaps between its marks, so its centre is a mean and needn't be a level. Weight in a distant band can pull a mark far out, and the centre too.", "The shares of the highest filled and the lowest empty state are means over any states that are degenerate with them. Those within 0.3 eV can differ, since a flatter band nearby can outweigh that state.", "The rest of the states lies in shells that aren't named, such as most elements' outer s, or in no orbital, as between the atoms. Most metals' empty p shells aren't projected on, so their neighbours' counts and shares take in part of that weight.", "These states are calculated without spin–orbit coupling, which would split Pb 6p.", "The remaining notes are on the crystal's structure and ground state.", "The gap in r²SCAN is typically 20 to 30% too narrow, by our tests.", "With spin–orbit coupling a gap in r²SCAN is usually too narrow, so it needn't be nearer the real one than the gap without."], "structure": {"cell": {"a": 9.12, "b": 5.193, "c": 6.141, "beta": 116.42}, "sites": [["Pb", "4i", 0.2076, 0, 0.6861], ["Mg", "2a", 0, 0, 0], ["B", "4i", 0.4299, 0, 0.2227], ["O", "4i", 0.2635, 0, 0.1513], ["O", "8j", 0.013, 0.2702, 0.254]], "relaxed_in": "r²SCAN", "starting_structure": "a calculated one, made by putting other elements into a structure from the Materials Project or the Crystallography Open Database and relaxing it with the learned potential PET-OMat"}, "values": {"filled_shells": {"Pb 6s": {"electrons_per_atom": 1.9, "centre_eV": -5.61, "lower_mark_eV": -7.8, "upper_mark_eV": -0.7}, "Pb 6p": {"electrons_per_atom": 0.9, "centre_eV": -3.41, "lower_mark_eV": -6.4, "upper_mark_eV": -1.3}, "B 2p": {"electrons_per_atom": 1.0, "centre_eV": -4.78, "lower_mark_eV": -6.8, "upper_mark_eV": -3.1}, "O 2p": {"electrons_per_atom": 5.0, "centre_eV": -3.0, "lower_mark_eV": -6.1, "upper_mark_eV": -0.8}}, "shares_within_0.3_eV_of_the_valence_band_top_percent": {"O 2p": 74, "Pb 6s": 22, "Pb 6p": 2, "the rest": 1}, "shares_within_0.3_eV_of_the_conduction_band_bottom_percent": {"Pb 6p": 68, "O 2p": 12, "B 2p": 4, "Pb 6s": 2, "the rest": 14}, "shares_of_the_highest_filled_state_percent": {"O 2p": 72, "Pb 6s": 26, "Pb 6p": 1, "the rest": 1}, "shares_of_the_lowest_empty_state_percent": {"Pb 6p": 68, "O 2p": 10, "B 2p": 4, "Pb 6s": 2, "the rest": 15}}, "ground_state": {"method": "r²SCAN", "program": "our DFT code", "energy_above_hull_meV_per_atom": 30, "magnetic_order": "none"}, "run_times": {"this_property": ["Our DFT code, r²SCAN single point with density of states (11 atoms, 180 k-points, 1,960-point k-mesh for the density of states): 16 s on 16 vCPUs (AMD EPYC)."]}}